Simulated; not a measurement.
{"formula": "AgGaSe2", "space_group": "I-42d", "property": "the elastic constants, and the bulk, shear and Young's moduli, in HSE06", "method": {"name": "small strains in HSE06, starting from the crystal as relaxed in HSE06", "program": "dft", "run_in": "HSE06", "as_run": ["The DFT code strained the relaxed crystal in HSE06. Its stresses are corrected for a coarse k-mesh by runs of r²SCAN."], "in_general": "The crystal is relaxed in HSE06, with D3 dispersion if its ground state is in HSE06+D3 or has layers, chains or molecules, and strained slightly along each independent direction, in its magnetic order. Each cell's atoms are relaxed on a coarse k-mesh, and r²SCAN's change of stress on a fine one corrects for that, except in magnetic, correlated or nearly gapless insulators. The moduli are Hill's means at 0 K. The DFT code relaxes the crystal and each strained cell's atoms, and gives the stresses. Our own scripts combine them and fit the constants."}, "notes": ["The DFT code strained the relaxed crystal in HSE06. Its stresses are corrected for a coarse k-mesh by runs of r²SCAN."], "structure": {"cell": {"a": 6.029, "c": 11.059}, "sites": [["Ag", "4a", 0, 0, 0], ["Ga", "4b", 0, 0, 0.5], ["Se", "8d", 0.2836, 0.25, 0.125]], "relaxed_in": "HSE06", "starting_structure": "a measured one from the Crystallography Open Database"}, "values": {"bulk_modulus_in_HSE06_in_GPa": 55, "shear_modulus_in_HSE06_in_GPa": 19, "Young's_modulus_in_HSE06_in_GPa": 52}, "notes_on_the_results": {"notes": ["Elastic constants in GPa (atoms relaxed under strains of about 1%, x along a and y in the plane of a and b): C₁₁ = 74.3, C₁₂ = 45.9, C₁₃ = 46.6, C₃₃ = 66.4, C₄₄ = 25.1, C₆₆ = 28.1.", "A polycrystal, by Hill's mean: bulk modulus 54.7 GPa, shear modulus 19.4 GPa, Young's modulus 52.1 GPa, Poisson's ratio 0.34.", "Held at the hybrid's lattice and not its own, and with its atoms relaxed, r²SCAN gives a bulk modulus of 54.8 GPa and a shear modulus of 17.9 GPa."]}, "run_times": {"this_calculation": ["r²SCAN relaxation in a fixed cell for the elastic constants (8 atoms, 245 k-points, 2 steps): 72 s on 4 vCPUs (Intel Xeon).", "r²SCAN relaxation in a fixed cell for the elastic constants, 4 runs (8 atoms, 245 k-points): from 22 s (4 steps) to 2.4 min (7 steps) on 16 vCPUs (AMD EPYC), summing to 4.3 min.", "HSE06 relaxation in a fixed cell for the elastic constants, 4 runs (8 atoms, 75 k-points): from 3.2 min (4 steps) to 15 min (6 steps) on 16 vCPUs, summing to 33 min.", "r²SCAN single point for the elastic constants, 8 runs (8 atoms): from 7 s (75 k-points) to 23 s (245 k-points) on 4 vCPUs (AMD EPYC), summing to 1.8 min.", "Together these used 10 vCPU-hours."]}}